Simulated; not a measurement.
{"formula": "Na2Cr2TiSe6", "space_group": "C2/m", "property": "refractive index and optical absorption", "method": {"name": "r²SCAN by independent particles, moved to HSE06's gap, without excitons, local fields, phonons or spin–orbit coupling", "program": "dft", "known_error": "We have no test on magnets, and in our tests on 54 other crystals with direct gaps over 1.2 eV, it missed the refractive index measured below the gap by 3% on average."}, "notes": ["In a magnet one shift for all transitions is crude, and those within an ion's own shell, which colour many such crystals, are missing.", "HSE06 can open a false gap in a magnetic chalcogenide, pnictide or intermetallic compound of V, Cr, Fe, Co or Ni that is really a metal, or make a real gap far too wide: in one of our tests three times the measured one.", "The onsets share the error of HSE06's gap. In our tests on 44 magnetic insulators of 3d metals, HSE06 missed the measured gap, mostly an edge of absorption, by 0.7 eV on average, and was usually too wide.", "The remaining notes are on the crystal's structure and ground state.", "r²SCAN can choose the wrong magnetic order, or give one to a crystal that really has none."], "caution": "Some of these results are doubtful; see the notes after them.", "values": {"refractive_index_at_long_wavelengths": 3.04, "electronic_permittivity": 9.24, "refractive_index_at_589_nm": 3.07, "refractive_index_at_589_nm_by_polarisation": {"at 3° from a": 3.05, "along b": 3.11, "nearly perpendicular to the ab plane": 3.07}, "birefringence_at_long_wavelengths": 0.694, "birefringence_at_589_nm": 0.053, "abbe_number": null, "onset_of_direct_absorption_at_1_per_μm_eV": 1.37, "onset_above_band_gap_eV": 0.22, "onset_of_direct_absorption_at_10_per_μm_eV": 1.5, "direct_absorption_at_589_nm_per_μm": 13, "efficiency_of_an_ideal_solar_cell_0.5_μm_thick_by_direct_absorption_percent": 26.8}, "structure": {"cell": {"a": 6.373, "b": 11.029, "c": 7.314, "beta": 106.87}, "sites": [["Na", "4g", 0, 0.1657, 0], ["Cr", "4h", 0, 0.3322, 0.5], ["Ti", "2c", 0, 0, 0.5], ["Se", "4i", 0.2682, 0, 0.2962], ["Se", "8j", 0.2365, 0.1674, 0.7043]], "relaxed_in": "r²SCAN", "starting_structure": "a calculated one from the Alexandria database"}, "ground_state": {"method": "r²SCAN", "program": "dft", "energy_above_hull_meV_per_atom": 3, "magnetic_order": "ferromagnetic", "kind_of_order_is_decided_in_this_method": false}, "notes_on_the_results": {"notes": ["Every transition is moved up by 0.59 eV, which makes the least direct gap 1.32 eV, as in HSE06. The band gap in HSE06 is 1.15 eV, and without a phonon or the flip of a spin nothing is absorbed between the two.", "The transition across r²SCAN's least direct gap, at Γ, is weak: its Kane energy 2|p|²/m is 0.34 eV, as a mean over polarisations. That is summed over the 2 transitions within about 0.03 eV of the lowest. The first transition at that point whose mean Kane energy is 1 eV or more lies 0.16 eV higher.", "Some polarisation reaches 1 per μm at 1.34 eV, and at 1.93 eV all of them do, a spread of 0.59 eV. The first polarisation lies along b and the last perpendicular to the ab plane, 90° apart.", "Up to 8 eV, the mean ε₂, smoothed by 0.1 eV, has peaks of 7.2 at 1.7 eV, 9.0 at 3.6 eV and 8.6 at 4.5 eV.", "Light of 589 nm lies above the direct gap, so the index there is the real part of a complex one, which we haven't tested and which can change fast with the wavelength. The mean index rises by 0.1382 from 656 to 486 nm, for an Abbe number of 15.0, which doesn't count, since the crystal absorbs at or near those wavelengths.", "Sunlight (AM1.5G) offers 42.3 mA/cm² above the band gap of 1.15 eV, of which a film 500 nm thick on a mirror, with no reflection at its front, absorbs 34.1 by direct transitions. With only the radiative loss of a perfect absorber with that gap, a film's efficiency would be 26.8%.", "The remaining notes are on the crystal's structure and ground state.", "The magnetic order is undecided, since the lowest states are too close to rank with confidence.", "Without a U, the gap in r²SCAN of a compound with moments on an open d shell can be several times too narrow."]}, "run_times": {"this_property": ["HSE06 single point with band energies (11 atoms, 30 k-points, bands at 5 k-points, spin-polarised): 33 s on 16 vCPUs (Intel Xeon).", "PBEsol+U single point (11 atoms, 12 k-points, spin-polarised): 5 s on 4 vCPUs (Intel Xeon).", "HSE06 single point (11 atoms, 30 k-points, spin-polarised): 17 s on 16 vCPUs (AMD EPYC).", "r²SCAN single point with independent-particle optics (11 atoms, 192 k-points, 142 bands, k·p interpolation between the k-points, spin-polarised): 31 s on 16 vCPUs (AMD EPYC).", "r²SCAN single point with independent-particle optics (11 atoms, 192 k-points, 1 k-point for the optics, 32 empty bands, spin-polarised): 27 s on 16 vCPUs (AMD EPYC).", "Together these used 29 vCPU-minutes."]}}